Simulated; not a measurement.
{"capacitor": "A film of polar (Pca2₁) HfO₂ (111), 6 cation planes thick, at the polar bulk's lattice, between Ir(111) electrodes", "model": "It's a periodic stack at 0 K, which starts as one domain with abrupt, coherent interfaces, though the search may move their outermost anions. One slab of the electrode joins the film's top to the next image's bottom, which shorts the capacitor. The cell's area is 44.9 Å², each plane has 4 of the film's cations, and the electrodes are strained onto it. Unless a change is named, the film starts stoichiometric, with each face ending in a whole plane of O, one for each outermost cation. Its polar axis is at about 55° to its normal. Polarisation is counted from the cubic fluorite's, with every O kept between its two planes of cations.", "method": "Plane-wave PAW DFT in VASP 6.6.1 at 520 eV, with 4 irreducible k-points, Gaussian smearing of 0.15 eV and no spin. For each face the learned potential PET-MAD proposed structures, from a basin-hopping search of the registry and the outermost atoms' places, at one orientation of the electrode. Where it found several low ones, they were ranked by three DFT steps each, in a film of 4 cation planes whose middle was held as in the bulk. The whole stack's atoms and its third cell vector were then relaxed in r²SCAN+rVV10, with PET-MAD proposing the steps. Every other method is a single point on that structure. A barrier is the distance from the Fermi level to the film's band edge, extrapolated to its outermost cations along the straight line of the electrostatic potential at its middle's atoms, whose slope is the field. In a polar (001) fluorite that line is fitted with a tail from each face, which falls to 31% a plane, so its field is the one that the middle would have without the faces' distortions. r²SCAN+rVV10's edges are those of a crystal that repeats the film's middle, on a Γ-centred mesh and without spin–orbit coupling. Each other method's edges are those, moved by its difference from r²SCAN+rVV10 in the bulk. r²SCAN+rVV10, PBEsol, LDA and RPBE, whose gaps are too small, are each self-consistent in the whole stack, as is TASK, whose gap is wider. The values with HSE06's edges keep r²SCAN+rVV10's potential and Fermi level in the stack. The polarisation is the Berry phase of the crystal that repeats the middle, and the displacement field adds the electrons' response to the film's field, by PBEsol's optical permittivity. A layer's offset is null where it lacks a fifth or more of the bulk's anions. A contact is a pair within 1.2 times the sum of its covalent radii, and isn't a bond where anions lie between two metals.", "known_errors": "These ideal interfaces miss our marks against measured ones, which are rough, oxidised and full of defects. Our 52 barriers with HSE06's edges are a mean of 0.6 eV (28%) off, counting three that we couldn't calculate as wholly wrong, and their changes between electrodes 0.47 eV (94%), with 71% of signs right. In GaN the Fermi level always came out too near the valence band, by up to 1.2 eV. In our own tests, HSE06 in the whole stack differed from its edges alone by a mean of 0.15 eV, and by up to 0.7 (25%). An electrode twice as thick moved two stacks' barriers by up to 0.07 eV (3%), and Quantum ESPRESSO matched VASP's PBEsol barriers to a mean of 0.01 eV (under 1%). The barriers' changes on switching also miss our mark. Eight are a mean of 0.7 eV (130%) from measured ones, which is worse than guessing no change. SrRuO₃'s screening length on BaTiO₃ is 2.1 and 3.4 times two measured ones. An electrode twice as thick moved two stacks' changes by 0.05 eV (14 and 10%). Faces of nearly the same energy can have very different barriers, and the search can miss a lower one. Between HfO₂, Hf₀.₅Zr₀.₅O₂ and ZrO₂ on one electrode, beyond the usual shift between those films, 30% of the barriers differed by over 0.25 eV (14% of their mean), and the worst by 2.5 eV, which can reverse the change on switching. So such a difference may come from the face that was found, and not from the film or electrode.", "numerical_checks": "The relaxation took 5 DFT points, and left a largest force of 0.019 eV/Å. A single point with spin ended with no moment over 0.05 µB. A finer k-mesh moves PBEsol's barriers by up to 0.008 eV (0.2% of its gap), and the voltage across the film from 0.128 to 0.127 V (by 1%).", "the_film's_bulk": {"lattice": "stress-free", "atoms_in_its_cell": 12, "that_cell's_r²SCAN+rVV10_edges_A": [5.221, 5.012, 5.035], "angles_deg": [90.0, 90.0, 90.0], "gaps_eV": {"r²SCAN+rVV10": 4.95, "PBEsol": 4.36, "LDA": 4.28, "RPBE": 4.54, "TASK": 5.82, "HSE06": 6.12}, "the_polar_phase's_r²SCAN+rVV10_polarisation_across_the_film_uC_per_cm2": 32.0, "its_PBEsol_optical_permittivity": 5.09}, "the_electrodes": {"crystal": "fcc Ir", "face": "Ir(111)", "r²SCAN+rVV10_bulk_a_b_c_A": [3.847, 3.847, 3.847], "principal_strains_to_fit_the_film_percent": [1.3, -1.3], "atomic_planes": 5, "atoms_in_its_first_plane": {"Ir": 7}}, "on_switching": {"about": "The downward state is the upward one inverted. Each polarity has its own lowest interfaces, so these include any change in their bonding or registry, which a real electrode may not follow. The effective screening length is ε₀ times the barrier's change over the displacement field's, and is negative where that bonding outweighs the imperfect screening.", "either_electrode": {"electron_barrier_with_the_polarisation_pointing_away_less_towards_it_eV": {"r²SCAN+rVV10": -0.14, "PBEsol": -0.13, "LDA": -0.13, "RPBE": -0.13, "TASK": -0.14, "the_methods_agree_in_sign": "yes", "PBEsol_on_a_finer_k-mesh": -0.13}, "r²SCAN+rVV10_effective_screening_length_A": -0.018}}, "polarised_upwards": {"outcome": "It stays polar, with 104% of the bulk's polarisation across its middle.", "between_the_outermost_cation_planes_A": 14.66, "barriers_at_the_bottom_and_top_eV": {"HSE06's edges on r²SCAN+rVV10's line-up": {"for_electrons": [2.87, 3.01], "for_holes": [3.23, 3.09]}, "r²SCAN+rVV10": {"for_electrons": [2.45, 2.59], "for_holes": [2.48, 2.35]}, "PBEsol": {"for_electrons": [2.13, 2.25], "for_holes": [2.23, 2.1]}, "LDA": {"for_electrons": [2.03, 2.16], "for_holes": [2.23, 2.11]}, "RPBE": {"for_electrons": [2.27, 2.4], "for_holes": [2.26, 2.13]}, "TASK": {"for_electrons": [3.02, 3.16], "for_holes": [2.78, 2.64]}, "PBEsol_on_a_finer_k-mesh": {"for_electrons": [2.13, 2.26], "for_holes": [2.22, 2.09]}}, "upward_field_in_the_film_MV_per_cm": {"r²SCAN+rVV10": 0.9, "PBEsol": 0.9, "LDA": 0.9, "RPBE": 0.9, "TASK": 1.0}, "r²SCAN+rVV10_in_the_middle": {"upward_polarisation_of_its_structure_at_no_field_uC_per_cm2": 33.4, "upward_displacement_field_uC_per_cm2": 33.8, "strain_across_the_film_percent": 0.1}, "r²SCAN+rVV10_cation_planes_from_the_bottom": {"height_A": [0.0, 2.94, 5.87, 8.81, 11.75, 14.66], "cations'_offset_above_their_layer's_anions_A": [0.13, 0.18, 0.17, 0.17, 0.17, 0.23], "that_offset_in_the_bulk_A": [0.17, 0.17, 0.17, 0.17, 0.17, 0.17], "states_at_the_Fermi_level_per_eV_and_cation": [0.06, 0.0033, 0.00019, 0.00021, 0.004, 0.078], "nearest_phase_of_each_layer": ["polar upwards", "polar upwards", "polar upwards", "polar upwards", "polar upwards", "polar upwards, but distorted"], "cations'_mean_Bader_charge_e": [2.6, 2.66, 2.66, 2.66, 2.66, 2.55]}, "r²SCAN+rVV10_interfaces": {"bottom": {"outermost_cations_to_the_electrode's_first_plane_A": 2.97, "that_plane's_buckling_A": 0.14, "outermost_non-metals'_heights_beyond_those_cations_A": {"O": [0.45, 0.78, 0.88, 1.03]}, "contacts_from_the_film_to_the_electrode": [{"pair": "O–Ir", "per_nm2": 6.7, "shortest_and_mean_A": [1.98, 2.07]}, {"pair": "Hf–Ir", "per_nm2": 29.0, "shortest_and_mean_A": [3.0, 3.44]}], "Bader_charge_of_the_electrode's_nearer_half_e_per_nm2": 0.69, "outermost_non-metals'_mean_Bader_charges_e": {"O": -1.21}, "search": "PET-MAD relaxed 192 structures, and DFT tried 2. In J/m² over the chosen one they had 0.00, 0.03 in r²SCAN+rVV10, roughly, and 0.00, 0.08 on PET-MAD."}, "top": {"outermost_cations_to_the_electrode's_first_plane_A": 2.76, "that_plane's_buckling_A": 0.17, "outermost_non-metals'_heights_beyond_those_cations_A": {"O": [-0.29, 0.61, 0.71, 0.78]}, "contacts_from_the_film_to_the_electrode": [{"pair": "O–Ir", "per_nm2": 6.7, "shortest_and_mean_A": [2.04, 2.1]}, {"pair": "Hf–Ir", "per_nm2": 31.2, "shortest_and_mean_A": [2.89, 3.32]}], "Bader_charge_of_the_electrode's_nearer_half_e_per_nm2": -1.41, "outermost_non-metals'_mean_Bader_charges_e": {"O": -1.24}, "search": "PET-MAD relaxed 192 structures, and DFT tried 4. In J/m² over the chosen one they had 0.00, 0.07, 0.08, 0.20 in r²SCAN+rVV10, roughly, and 0.00, 0.03, 0.03, 0.31 on PET-MAD."}}, "r²SCAN+rVV10_structure": {"formula": "O48Hf24Ir35", "cell_A": [[-3.471, 6.199, 0.0], [-7.237, 0.0, 0.0], [-1.01, -3.397, 29.227]], "only_these_atoms_are_printed": "those from 0.7 Å inside the outermost cations' planes to 3.7 Å outside", "atoms_x_y_z_A": "Ir -6.44 0.15 -3.04; Ir -5.83 2.78 -3.00; Ir -7.90 4.56 -3.00; Ir -3.86 1.01 -2.98; Ir -1.22 1.87 -2.93; Ir -5.32 5.43 -2.91; Ir -3.28 3.68 -2.90; O -7.90 4.49 -1.03; O -1.08 1.62 -0.88; O -3.33 4.11 -0.78; O -5.61 1.16 -0.45; O -5.50 5.29 -0.43; Hf -3.53 6.15 -0.18; Hf -5.16 3.15 -0.03; Hf -7.37 6.18 0.00; Hf -8.92 3.21 0.21; O -3.43 1.97 0.54; O -5.00 5.47 14.12; O -8.61 3.49 14.37; Hf -6.73 4.25 14.55; Hf -3.22 4.26 14.67; Hf -4.87 1.35 14.70; Hf -1.06 1.28 14.73; O -6.48 0.11 15.27; O -2.96 1.63 15.38; O -5.02 3.35 15.44; Ir -5.85 0.50 17.32; Ir -7.27 4.94 17.37; Ir -3.16 1.43 17.42; Ir -7.84 2.32 17.42; Ir -5.23 3.22 17.46; Ir -2.61 4.09 17.48; Ir -4.66 5.85 17.49"}}, "run_times": ["r²SCAN+rVV10 relaxation of the film's bulk crystal in VASP (12 atoms): 676 s on 32 vCPUs (AMD EPYC).", "r²SCAN+rVV10, PBEsol, LDA, RPBE, TASK band edges of the film's bulk crystal in VASP (12 atoms): 71 s on 32 vCPUs (AMD EPYC).", "HSE06 band edges of the film's bulk crystal in VASP (12 atoms): 1,942 s on 32 vCPUs (AMD EPYC).", "r²SCAN+rVV10 Berry phases and PBEsol optical permittivity of the film's bulk crystal in VASP (12 atoms): 841 s on 32 vCPUs (AMD EPYC).", "r²SCAN+rVV10 relaxation of an electrode's bulk crystal in VASP (4 atoms): 359 s on 16 vCPUs (AMD EPYC).", "search for an interface's structure with the learned potential PET-MAD, 2 runs (71 atoms): 384 to 410 s each on 32 vCPUs (AMD EPYC, Intel Xeon).", "first relaxation of a capacitor with the learned potential PET-MAD, 6 runs (83 to 107 atoms): 13 to 22 s each on 8 vCPUs (AMD EPYC).", "r²SCAN+rVV10 relaxation of a capacitor in VASP, with steps from PET-MAD, 6 runs (83 to 107 atoms): 1,032 to 2,645 s each on 32 vCPUs (AMD EPYC, Intel Xeon).", "r²SCAN+rVV10 single point of a capacitor in VASP, with Bader charges by critic2 (107 atoms): 976 s on 32 vCPUs (AMD EPYC).", "PBEsol, LDA, RPBE single points of a capacitor in VASP (107 atoms): 950 s on 32 vCPUs (AMD EPYC).", "PBEsol single point of a capacitor in VASP (107 atoms): 867 s on 32 vCPUs (AMD EPYC).", "r²SCAN+rVV10 single point of a capacitor with spin in VASP (107 atoms): 1,963 s on 32 vCPUs (Intel Xeon).", "TASK single point of a capacitor in VASP (107 atoms): 626 s on 32 vCPUs (Intel Xeon).", "r²SCAN+rVV10 band edges and Berry phase of a crystal that repeats the film's middle in VASP (12 atoms): 99 s on 32 vCPUs (AMD EPYC)."]}